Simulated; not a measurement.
{"formula": "RbInH2", "space_group": "Cmcm", "property": "Bader charges", "method": {"name": "r²SCAN, with Bader's analysis of the density", "program": "our DFT code", "known_error": "In our tests on over 100 crystals, our DFT code's and VASP's mean charges of an element differed by 0.01 e in the median, and by about 0.3 e at most, in perchlorates, where our DFT code's match a calculation with all the electrons."}, "notes": ["A Bader charge is not an oxidation state: in a salt it's usually smaller, and in an alloy it also counts how the atoms share the space.", "Our own script averages the atoms' charges, and gives any maximum of the density on a bond between two like atoms of a non-metal or metalloid to those atoms.", "The remaining notes are on the crystal's structure and ground state.", "The gap in r²SCAN is typically 20 to 30% too narrow, by our tests."], "structure": {"cell": {"a": 5.803, "b": 12.96, "c": 5.065}, "sites": [["Rb", "4c", 0, 0.1507, 0.25], ["In", "4c", 0, 0.4488, 0.25], ["H", "8g", 0.2364, 0.3555, 0.25]], "relaxed_in": "r²SCAN", "starting_structure": "a calculated one from the Open Quantum Materials Database"}, "values": {"mean_charges_e": {"Rb": 0.81, "In": 0.23, "H": -0.52}, "mean_basin_volumes_Å3": {"Rb": 31.2, "In": 32.7, "H": 14.9}}, "ground_state": {"method": "r²SCAN", "program": "our DFT code", "energy_above_hull_meV_per_atom": 0, "magnetic_order": "none"}, "run_times": {"this_property": ["Our DFT code, r²SCAN single point with Bader charges (8 atoms, 200 k-points): 4 s on 4 vCPUs (AMD EPYC)."]}}